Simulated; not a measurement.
{"formula": "ZnV1.5Al0.5O4", "space_group": "I4_1/a", "property": "random alloy", "of": {"alloy": "Zn(V1-xAlx)2O4", "x": 0.25}, "method": {"name": "r²SCAN+U (U = 1 eV on V) on a special quasirandom cell of 56 atoms, at 0 K and without the entropy of mixing; the gap is HSE06's without spin–orbit coupling, from that cell's highest filled level to its lowest empty one", "program": "The DFT code, and icet 4.0 for the arrangement", "known_error": "In our tests on seven magnetic oxides of Ti or V, HSE06's gap was 0.9 to 2.2 eV wider than the measured one."}, "notes": ["The gap is that of one small arrangement, whose outermost levels may lie on a few atoms, so it can differ in a larger cell.", "r²SCAN+U can choose the wrong magnetic order for an end member, or give one to a crystal that really has none.", "The cell holds only 4 Al atoms, so it is a rough stand-in for a random alloy.", "The distances are means over each shared site's 6 nearest atoms.", "The formation energy is relative to hcp Zn, V's fitted energy, fcc Al and O₂'s fitted energy."], "structure": {"origin_choice": 2, "cell": {"a": 5.909, "c": 8.282}, "sites": [["Zn", "4a", 0, 0.25, 0.125], [{"V": 0.75, "Al": 0.25}, "8d", 0, 0, 0.5], ["O", "16f", 0.0058, 0.022, 0.7387]], "relaxed_in": "r²SCAN+U", "starting_structure": "one between the relaxed ZnV2O4 and ZnAl2O4, both begun in the structure of ZnV2O4, which is a measured one from the Crystallography Open Database"}, "values": {"band_gap_eV": 2.82, "mixing_energy_meV_per_atom": 10.1, "interaction_parameter_eV_per_shared_site": 0.189, "formation_energy_eV_per_atom": -2.49, "net_spin_moment_μB_per_atom": 0.0, "mean_sizes_of_spin_moments_in_atomic_spheres_μB": {"V": 1.5}, "density_g_per_cm3": 5.04, "volume_Å3_per_atom": 10.33, "volume_above_vegards_law_percent": 0.1, "mean_nearest_neighbour_distances_Å": {"V–O": 2.02, "Al–O": 1.92}}, "ground_state": {"method": "r²SCAN+U", "program": "dft", "energy_above_hull_meV_per_atom": 10}, "notes_on_the_results": {"notes": ["The cell's spins were started in the antiferromagnetic order that was found for ZnV2O4, with its ions' orbitals filled as in the end members. No other start was tried, so a lower state may exist, and a real alloy's spins may be disordered. The mixing energy is taken from each end member's own lowest state, which for ZnAl2O4 has no moments.", "The search for the arrangement kept half of the Al atoms on the sites of each direction of spin, as a random alloy has them on average.", "The structure is the supercell's average, in ZnV2O4's symmetry, and the atoms lie up to 0.13 Å from its sites. A learned potential took the relaxation's first steps, and DFT finished it."]}, "run_times": {"this_property": ["r²SCAN+U single point (14 atoms, 4×4×4 k-mesh, spin-polarised): 6 s on 4 vCPUs (AMD EPYC 9R45).", "r²SCAN+U search for the lowest filling of the orbitals, 3 runs (spin-polarised, light settings): from 15 s (28 atoms, 8 k-points) to 2.3 min (14 atoms, 16 k-points) on 4 vCPUs (Intel Xeon), summing to 4.6 min.", "r²SCAN+U single point, 15 runs: from 5 s (14 atoms, 4×4×4 k-mesh, light settings) to 64 s (14 atoms, 4×4×4 k-mesh, spin-polarised) on 4 vCPUs, summing to 6.3 min.", "r²SCAN+U single point, 2 runs (spin-polarised): 12 s (28 atoms, 32 k-points, light settings) and 7.8 min (56 atoms, 96 k-points) on 16 vCPUs.", "r²SCAN+U relaxation, 3 runs (14 atoms, 5×5×5 k-mesh, spin-polarised): from 17 s (3 steps) to 49 s (10 steps) on 4 vCPUs (Intel Xeon), summing to 1.8 min.", "r²SCAN+U relaxation, 2 runs (spin-polarised, 2 steps): 4 s (14 atoms, 288 k-points) and 4 s (28 atoms, 150 k-points) on one H100 GPU.", "r²SCAN+U relaxation, 2 runs (spin-polarised): 30 s (28 atoms, 36 k-points, 9 steps) and 6.9 min (56 atoms, 3×3×3 k-mesh, 7 steps) on 16 vCPUs (Intel Xeon).", "r²SCAN+U single point with band energies, 3 runs (28 atoms, 150 k-points, spin-polarised): from 41 s (bands at 10 k-points) to 87 s (bands at 54 k-points) on 4 vCPUs (AMD EPYC 9R45), summing to 2.9 min.", "r²SCAN+U single point with band energies, 2 runs (56 atoms, 96 k-points, spin-polarised): 9.1 min (bands at 29 k-points) and 24 min (bands at 98 k-points) on 16 vCPUs (Intel Xeon).", "The learned potential PET-MAD, first guess at the structure, which DFT may not use (28 atoms): 21 s on 4 vCPUs (AMD EPYC).", "r²SCAN single point, 4 runs: from 7 s (14 atoms, 7×7×7 k-mesh) to 26 s (28 atoms, 36 k-points, spin-polarised) on 4 vCPUs (AMD EPYC), summing to 66 s.", "r²SCAN relaxation, 3 runs (28 atoms, 36 k-points): from 7 s (2 steps) to 11 s (6 steps) on 16 vCPUs (AMD EPYC), summing to 28 s.", "r²SCAN single point with band energies, 2 runs (14 atoms, 7×7×7 k-mesh): 6 s (bands at 2 k-points) and 7 s (bands at 32 k-points) on 4 vCPUs (AMD EPYC).", "The learned potential PET-OMat, relaxations of the shaken end members, with the choice of their supercell (56 atoms): 42 s on 4 vCPUs (AMD EPYC).", "icet and the learned potential PET-OMat, search for a special quasirandom structure, and its relaxation to start DFT from, 2 runs (56 atoms): 42 to 48 s each on 4 vCPUs (AMD EPYC).", "HSE06 single point with band energies (56 atoms, 18 k-points, bands at 2 k-points, spin-polarised): 23 min on 32 vCPUs (Intel Xeon).", "Together these used 27 vCPU-hours and 8 s of an H100.", "Its runs, timed or not, include those on its pure end members."]}}